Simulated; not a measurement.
{"formula": "Sr2HfCl8", "space_group": "C2/m", "property": "band gap", "method": {"name": "HSE06, without phonons or spin–orbit coupling, but for the values that name the coupling", "program": "dft"}, "notes": ["The change that spin–orbit coupling makes to the gap is from HSE06 made self-consistent with it.", "Coordinates of k are in the reciprocal axes of the conventional cell."], "values": {"band_gap_eV": 5.11, "gap_type": "indirect", "valence_top_at": "zone-boundary point k = (1, 0, −0.5)", "conduction_bottom_at": "zone-boundary point k = (1, 0, 0)", "least_direct_gap_eV": 5.15, "least_direct_gap_at": "zone-boundary point k = (1, 0, −0.5)", "band_gap_with_spin_orbit_eV": 5.09, "least_direct_gap_with_spin_orbit_eV": 5.12}, "structure": {"cell": {"a": 11.873, "b": 9.244, "c": 5.817, "beta": 101.15}, "sites": [["Sr", "4i", 0.3477, 0, 0.1678], ["Hf", "2a", 0, 0, 0], ["Cl", "4i", 0.1369, 0, 0.3648], ["Cl", "4i", 0.4059, 0, 0.7025], ["Cl", "8j", 0.1206, 0.1824, 0.8564]], "relaxed_in": "r²SCAN+rVV10", "starting_structure": "a calculated one from the Alexandria database"}, "ground_state": {"method": "r²SCAN+rVV10", "program": "dft", "energy_above_hull_meV_per_atom": 41, "band_gap_eV": 4.18, "band_gap_with_spin_orbit_eV": 4.15, "magnetic_order": "none"}, "notes_on_the_results": {"on_the_method": {"known_error": "In our tests on ten ionic halides to which it gave 4 to 6 eV, HSE06 was 1.1 to 2.6 eV narrower than the measured band gap."}}, "run_times": {"this_property": ["HSE06 single point with band energies, 2 runs (11 atoms): 12 s (12 k-points, bands at 1 k-point) and 24 s (18 k-points, bands at 6 k-points) on 16 vCPUs (Intel Xeon).", "HSE06+SOC single point with band energies (11 atoms, 12 k-points, bands at 1 k-point): 66 s on 16 vCPUs (Intel Xeon).", "Together these used 27 vCPU-minutes."]}}